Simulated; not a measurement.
{"formula": "ZnGeN2", "space_group": "Pna2_1", "property": "relaxed structure and ground state", "method": {"name": "r²SCAN+rVV10", "program": "dft", "in_general": "The crystal is relaxed with density functional theory in a plane-wave PAW code, using r²SCAN+rVV10, with spin. That is r²SCAN, a meta-GGA functional, with the nonlocal rVV10 term for dispersion forces. DFT starts from a learned potential's guess (PET-MAD or PET-OMat) where that lies near the starting structure, and from the starting structure too where the guess goes far. A few collinear magnetic orders are tried wherever a moment survives, and the relaxation keeps the starting symmetry unless such an order lowers it. All this is at 0 K, for perfectly ordered crystals, without zero-point energy, spin–orbit coupling or a Hubbard U."}, "structure": {"cell": {"a": 5.433, "b": 6.41, "c": 5.176}, "sites": [["Zn", "4a", 0.0834, 0.1246, 0], ["Ge", "4a", 0.0767, 0.6255, 0.0008], ["N", "4a", 0.0664, 0.6102, 0.3597], ["N", "4a", 0.0977, 0.1401, 0.3926]], "relaxed_in": "r²SCAN+rVV10", "starting_structure": "a measured one from the Crystallography Open Database", "before_relaxation": {"space_group": "Pna2_1", "cell": {"a": 5.454, "b": 6.441, "c": 5.194}, "sites": [["Zn", "4a", 0.083, 0.12, 0], ["Ge", "4a", 0.083, 0.625, 0], ["N", "4a", 0.07, 0.615, 0.365], ["N", "4a", 0.095, 0.14, 0.385]]}}, "values": {"volume_Å3_per_atom": 11.27, "density_g_per_cm3": 6.12, "formation_energy_eV_per_atom": -0.395, "cohesive_energy_eV_per_atom": 4.23, "band_gap_eV": 2.3, "least_direct_gap_eV": 2.3, "magnetic_order": "none"}, "measured": ["Measured at an unlisted temperature: a = 5.454 Å, b = 6.441 Å and c = 5.194 Å (Wintenberger et al., Materials Research Bulletin 8, 1049, 1973; COD 1528213). The relaxed volume is 1.2% smaller. In the measured cell, the relaxed fractional coordinates put every atom within 0.05 Å of its measured place."], "notes_on_the_results": {"notes": ["Relaxed ZnGeN₂: space group Pna2_1, 16 atoms in the primitive cell, 11.27 Å³ per atom, 6.12 g/cm³", "Neighbours: Zn has 4 N (1 at 2.02 and 3 at 2.04 Å) [ZnN₄ tetrahedron, angles 107 to 114°]. Ge has 4 N (1 at 1.85 and 3 at 1.86 Å) [GeN₄ tetrahedron]. N1 has 2 Ge at 1.85 and 1.86 Å and 2 Zn at 2.02 and 2.04 Å. N2 has 2 Ge at 1.86 Å and 2 Zn at 2.04 Å. The shortest Zn–Ge distance is 3.12 Å, Ge–Ge 3.15 Å and Zn–Zn 3.16 Å.", "Formation energy: −0.395 eV per atom, from hcp Zn (space group P6_3/mmc), Ge (space group Fd-3m) and N₂ molecules.", "Magnetism: no moments survive from a start with parallel spins.", "Band gap (r²SCAN+rVV10): 2.30 eV, direct, at Γ."]}, "run_times": {"this_calculation": ["r²SCAN+rVV10 single point, 2 runs (16 atoms): 12 s (54 k-points, spin-polarised) and 16 s (200 k-points) on 4 vCPUs (AMD EPYC).", "r²SCAN+rVV10 relaxation (16 atoms, 54 k-points, 4 steps): 12 s on 16 vCPUs (Intel Xeon).", "r²SCAN+rVV10 single point with band energies (16 atoms, 54 k-points, bands at 93 k-points): 17 s on 16 vCPUs (AMD EPYC).", "r²SCAN+rVV10 single point with band energies (16 atoms, 54 k-points, bands at 4 k-points): 8 s on 4 vCPUs (AMD EPYC).", "Together these used 10 vCPU-minutes."]}}